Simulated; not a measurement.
{"series": "H beside an impurity on one Ga site of amorphous InGa₃Zn₂O₈ (at Ga3) in a stack of amorphous Al₂O₃ on amorphous InGa₃Zn₂O₈, by the impurity", "what_changes": "the impurity", "about": "These values are gathered from the members' own records, and the series may have further members that aren't given here. A pair of members is compared in the methods that have both. The methods disagree on it if two put it in opposite orders, each by more than any stated margin, and it's otherwise too close to tell if one is within that margin. Signs are counted likewise. A percentage is null where the mean size is within the margin. Agreement between methods doesn't show that they're right.", "quantities": [{"quantity": "the binding energy against the free atoms or radicals, in eV, with the Fermi level at mid-gap in amorphous InGa₃Zn₂O₈", "methods_and_checks": ["Plane-wave PAW DFT, with waves that fade out about a cutoff of 510 eV and end at 561, the one k-point (¼, ¼, ¼) and 0.01 eV of Gaussian smearing. The meta-GGA r²SCAN and the screened hybrid HSE06 each relaxed all the atoms, at a fixed lattice. The learned potential PET-MAD proposed the forms. Each defect is in its lowest held charge, and a group such as OH is whole unless a note says otherwise. A layer's band edges are calculated apart, in the same functional on a k-mesh, and lined up by the potential at its inner atoms. They are the bulk material's, and lack a thin layer's confinement, though a monolayer's are those of the lone sheet. A crystal's have r²SCAN's shift from spin–orbit coupling, which nothing else has, and a glass's lie in the tails of its bands. Against 10 measured activation energies of H₂'s reaction with dangling bonds and of the H's loss, with zero-point terms, HSE06 was 0.35 eV off on average (16% of their size). That missed our marks, but beat predicting no change between like cases. The others' mean misses were: HISS 0.36 eV (17%), r²SCAN 0.39 eV (18%). At the Si and Ge of a channel, its barriers counted from H₂ in the gas were on average 0.33 eV too low (21%), and its energies to free an H atom 0.48 eV too high (18%). Some of the measured barriers count from H₂ dissolved in the oxide, which could move that first error by 0.1 eV (6%) either way. Those are all in Si, SiGe, SiC or SiO₂, and no other material's, passivant's or step's energy was checked. r²SCAN's anharmonic X–H stretches were on average 2.6% from 12 measured ones, some of them on free surfaces. That failed our check, as it did no better between like cases than predicting no change. Against 10 measured levels of dangling bonds at Si and SiC under SiO₂, HSE06 was 0.58 eV off on average (28% of the gap). That failed our check, as it did no better between like cases than predicting no change. On Si its +1/0 levels were on average 0.31 eV too low (28%), and its 0/−1 levels 0.13 eV too high (12%). On SiC those of a C adatom over a second-layer C, which may not be the measured centre, were 2.01 eV too high (62%). Against 46 measured levels of main-group defects in bulk crystals, placed in the middle of such stacks' channels, HSE06 gave a value for 43, and was 0.13 eV off on average (7% of the gap). That missed our marks, but beat predicting no change between like cases. Against 24 measured levels of transition metals placed likewise, HSE06 was 0.18 eV off on average (13% of the gap). That passed our check. Against 9 measured levels in insulators, which are less surely assigned, HSE06 gave a value for 7, and was 0.54 eV off on average (8% of the insulator's calculated gap), mostly too low. That missed our marks, but beat predicting no change between like cases. Against 36 measured valence offsets at insulators, HSE06 was 0.73 eV off on average (36% of their size), mostly too low. That missed our marks, but beat predicting no change between like cases. HSE06's isotropic hyperfine couplings were a median of 22% from 9 measured ones. That missed our marks, but beat predicting no change between like cases."], "members": [{"member": "Al", "note": "At mid-gap HSE06 has the charge 0 when bare, and +1 with the passivant.", "HSE06": 4.14, "HISS": 4.28, "r²SCAN": 3.81}, {"member": "Ge", "note": "At mid-gap HSE06 has the charge +1 when bare, and +2 with the passivant. With the passivant: In HSE06 these atoms have left their sites in the clean stack, by up to 2.4 Å: in charge +2 and +1, Ge271 and Zn59; in charge 0, Ge271. The energies and levels of such a charge include that rearrangement.", "HSE06": 4.03, "HISS": 4.16, "r²SCAN": 3.63}, {"member": "Hf", "note": "At mid-gap HSE06 has the charge +1 when bare, and +2 with the passivant. Bare: In charge +1 the atoms ended in different forms in HSE06 and r²SCAN, so part of their difference is one of structure.", "HSE06": 4.03, "HISS": 4.11, "r²SCAN": 3.79}, {"member": "Mg", "note": "At mid-gap HSE06 has the charge −1 when bare, and 0 with the passivant.", "HSE06": 4.61, "HISS": 4.74, "r²SCAN": 4.28}, {"member": "Si", "note": "At mid-gap HSE06 has the charge +1 when bare, and +2 with the passivant. In HSE06's charge +2 the passivant isn't bonded to Si271, as it is in the rest. A level between the two sorts moves the passivant, which may have a barrier. With the passivant: In HSE06 these atoms have left their sites in the clean stack, by up to 1.7 Å: in charge 0, O266. The energies and levels of such a charge include that rearrangement. With the passivant: In charge +2 the atoms ended in different forms in HSE06 and r²SCAN, so part of their difference is one of structure.", "HSE06": 3.96, "HISS": 4.03, "r²SCAN": 3.63}, {"member": "Sn", "note": "At mid-gap HSE06 has the charge +1 when bare, and +2 with the passivant.", "HSE06": 3.91, "HISS": 4.04, "r²SCAN": 3.58}, {"member": "Ti", "note": "At mid-gap HSE06 has the charge +1 when bare, and +2 with the passivant.", "HSE06": 3.92, "HISS": 4.05, "r²SCAN": 3.6}, {"member": "W", "note": "At mid-gap HSE06 has the charge +3 when bare, and +4 with the passivant. In HSE06's charge +4 and +3 the passivant isn't bonded to W271, as it is in the rest. A level between the two sorts moves the passivant, which may have a barrier. Bare: In HSE06 these atoms have left their sites in the clean stack, by up to 3.7 Å: in charge +3, Ga12 and Zn47. The energies and levels of such a charge include that rearrangement. Bare: In HSE06's charge +3 the stack has rebonded well beyond the defect, and an atom over 5 Å away has moved by over 1 Å. Its energy and levels include that rearrangement. Bare: In HSE06 the far atoms' potential fits the model of charge +3 poorly, so its correction is less sure. With the passivant: In HSE06 these atoms have left their sites in the clean stack, by up to 3.7 Å: in charge +4, Ga12 and Zn47; in charge +3 and +2, Ga12. The energies and levels of such a charge include that rearrangement. With the passivant: In HSE06's charge +4 the stack has rebonded well beyond the defect, and an atom over 5 Å away has moved by over 1 Å. Its energy and levels include that rearrangement. With the passivant: In HSE06 the far atoms' potential fits the model of charge +4 poorly, so its correction is less sure.", "HSE06": 3.33, "HISS": 3.49, "r²SCAN": 3.0}], "agreement": {"margin": 0.05, "all methods": {"on_each_member's_sign": {"agree": 8, "disagree": 0}, "on_each_pair's_order": {"agree": 20, "disagree": 0, "too_close_to_tell": 8}}, "HISS against HSE06": {"on_each_member's_sign": {"agree": 8, "disagree": 0}, "on_each_pair's_order": {"agree": 24, "disagree": 0, "too_close_to_tell": 4}, "mean_difference": 0.121, "mean_absolute_difference_as_percent_of_the_mean_size": 3.0, "mean_absolute_difference_in_changes_between_members_as_percent_of_their_mean_size": 8.8}, "r²SCAN against HSE06": {"on_each_member's_sign": {"agree": 8, "disagree": 0}, "on_each_pair's_order": {"agree": 20, "disagree": 0, "too_close_to_tell": 8}, "mean_difference": -0.326, "mean_absolute_difference_as_percent_of_the_mean_size": 8.2, "mean_absolute_difference_in_changes_between_members_as_percent_of_their_mean_size": 11.1}}}, {"quantity": "the energy that passivation takes up, in eV, with atoms exchanged with their elements and the Fermi level at mid-gap in amorphous InGa₃Zn₂O₈", "methods_and_checks": ["Plane-wave PAW DFT, with waves that fade out about a cutoff of 510 eV and end at 561, the one k-point (¼, ¼, ¼) and 0.01 eV of Gaussian smearing. The meta-GGA r²SCAN and the screened hybrid HSE06 each relaxed all the atoms, at a fixed lattice. The learned potential PET-MAD proposed the forms. Each defect is in its lowest held charge, and a group such as OH is whole unless a note says otherwise. A layer's band edges are calculated apart, in the same functional on a k-mesh, and lined up by the potential at its inner atoms. They are the bulk material's, and lack a thin layer's confinement, though a monolayer's are those of the lone sheet. A crystal's have r²SCAN's shift from spin–orbit coupling, which nothing else has, and a glass's lie in the tails of its bands. Against 10 measured activation energies of H₂'s reaction with dangling bonds and of the H's loss, with zero-point terms, HSE06 was 0.35 eV off on average (16% of their size). That missed our marks, but beat predicting no change between like cases. The others' mean misses were: HISS 0.36 eV (17%), r²SCAN 0.39 eV (18%). At the Si and Ge of a channel, its barriers counted from H₂ in the gas were on average 0.33 eV too low (21%), and its energies to free an H atom 0.48 eV too high (18%). Some of the measured barriers count from H₂ dissolved in the oxide, which could move that first error by 0.1 eV (6%) either way. Those are all in Si, SiGe, SiC or SiO₂, and no other material's, passivant's or step's energy was checked. r²SCAN's anharmonic X–H stretches were on average 2.6% from 12 measured ones, some of them on free surfaces. That failed our check, as it did no better between like cases than predicting no change. Against 10 measured levels of dangling bonds at Si and SiC under SiO₂, HSE06 was 0.58 eV off on average (28% of the gap). That failed our check, as it did no better between like cases than predicting no change. On Si its +1/0 levels were on average 0.31 eV too low (28%), and its 0/−1 levels 0.13 eV too high (12%). On SiC those of a C adatom over a second-layer C, which may not be the measured centre, were 2.01 eV too high (62%). Against 46 measured levels of main-group defects in bulk crystals, placed in the middle of such stacks' channels, HSE06 gave a value for 43, and was 0.13 eV off on average (7% of the gap). That missed our marks, but beat predicting no change between like cases. Against 24 measured levels of transition metals placed likewise, HSE06 was 0.18 eV off on average (13% of the gap). That passed our check. Against 9 measured levels in insulators, which are less surely assigned, HSE06 gave a value for 7, and was 0.54 eV off on average (8% of the insulator's calculated gap), mostly too low. That missed our marks, but beat predicting no change between like cases. Against 36 measured valence offsets at insulators, HSE06 was 0.73 eV off on average (36% of their size), mostly too low. That missed our marks, but beat predicting no change between like cases. HSE06's isotropic hyperfine couplings were a median of 22% from 9 measured ones. That missed our marks, but beat predicting no change between like cases."], "members": [{"member": "Al", "note": "At mid-gap HSE06 has the charge 0 when bare, and +1 with the passivant.", "HSE06": -1.87, "HISS": -2.01, "r²SCAN": -1.48}, {"member": "Ge", "note": "At mid-gap HSE06 has the charge +1 when bare, and +2 with the passivant. With the passivant: In HSE06 these atoms have left their sites in the clean stack, by up to 2.4 Å: in charge +2 and +1, Ge271 and Zn59; in charge 0, Ge271. The energies and levels of such a charge include that rearrangement.", "HSE06": -1.77, "HISS": -1.9, "r²SCAN": -1.29}, {"member": "Hf", "note": "At mid-gap HSE06 has the charge +1 when bare, and +2 with the passivant. Bare: In charge +1 the atoms ended in different forms in HSE06 and r²SCAN, so part of their difference is one of structure.", "HSE06": -1.76, "HISS": -1.85, "r²SCAN": -1.46}, {"member": "Mg", "note": "At mid-gap HSE06 has the charge −1 when bare, and 0 with the passivant.", "HSE06": -2.34, "HISS": -2.48, "r²SCAN": -1.95}, {"member": "Si", "note": "At mid-gap HSE06 has the charge +1 when bare, and +2 with the passivant. In HSE06's charge +2 the passivant isn't bonded to Si271, as it is in the rest. A level between the two sorts moves the passivant, which may have a barrier. With the passivant: In HSE06 these atoms have left their sites in the clean stack, by up to 1.7 Å: in charge 0, O266. The energies and levels of such a charge include that rearrangement. With the passivant: In charge +2 the atoms ended in different forms in HSE06 and r²SCAN, so part of their difference is one of structure.", "HSE06": -1.7, "HISS": -1.77}, {"member": "Sn", "note": "At mid-gap HSE06 has the charge +1 when bare, and +2 with the passivant.", "HSE06": -1.64, "HISS": -1.78, "r²SCAN": -1.25}, {"member": "Ti", "note": "At mid-gap HSE06 has the charge +1 when bare, and +2 with the passivant.", "HSE06": -1.66, "HISS": -1.79, "r²SCAN": -1.26}, {"member": "W", "note": "At mid-gap HSE06 has the charge +3 when bare, and +4 with the passivant. In HSE06's charge +4 and +3 the passivant isn't bonded to W271, as it is in the rest. A level between the two sorts moves the passivant, which may have a barrier. Bare: In HSE06 these atoms have left their sites in the clean stack, by up to 3.7 Å: in charge +3, Ga12 and Zn47. The energies and levels of such a charge include that rearrangement. Bare: In HSE06's charge +3 the stack has rebonded well beyond the defect, and an atom over 5 Å away has moved by over 1 Å. Its energy and levels include that rearrangement. Bare: In HSE06 the far atoms' potential fits the model of charge +3 poorly, so its correction is less sure. With the passivant: In HSE06 these atoms have left their sites in the clean stack, by up to 3.7 Å: in charge +4, Ga12 and Zn47; in charge +3 and +2, Ga12. The energies and levels of such a charge include that rearrangement. With the passivant: In HSE06's charge +4 the stack has rebonded well beyond the defect, and an atom over 5 Å away has moved by over 1 Å. Its energy and levels include that rearrangement. With the passivant: In HSE06 the far atoms' potential fits the model of charge +4 poorly, so its correction is less sure.", "HSE06": -1.06, "HISS": -1.23, "r²SCAN": -0.67}]}, {"quantity": "the level +2/+1 with the passivant, in eV over the valence edge of amorphous InGa₃Zn₂O₈", "methods_and_checks": ["Plane-wave PAW DFT, with waves that fade out about a cutoff of 510 eV and end at 561, the one k-point (¼, ¼, ¼) and 0.01 eV of Gaussian smearing. The meta-GGA r²SCAN and the screened hybrid HSE06 each relaxed all the atoms, at a fixed lattice. The learned potential PET-MAD proposed the forms. Each defect is in its lowest held charge, and a group such as OH is whole unless a note says otherwise. A layer's band edges are calculated apart, in the same functional on a k-mesh, and lined up by the potential at its inner atoms. They are the bulk material's, and lack a thin layer's confinement, though a monolayer's are those of the lone sheet. A crystal's have r²SCAN's shift from spin–orbit coupling, which nothing else has, and a glass's lie in the tails of its bands. Against 10 measured activation energies of H₂'s reaction with dangling bonds and of the H's loss, with zero-point terms, HSE06 was 0.35 eV off on average (16% of their size). That missed our marks, but beat predicting no change between like cases. The others' mean misses were: HISS 0.36 eV (17%), r²SCAN 0.39 eV (18%). At the Si and Ge of a channel, its barriers counted from H₂ in the gas were on average 0.33 eV too low (21%), and its energies to free an H atom 0.48 eV too high (18%). Some of the measured barriers count from H₂ dissolved in the oxide, which could move that first error by 0.1 eV (6%) either way. Those are all in Si, SiGe, SiC or SiO₂, and no other material's, passivant's or step's energy was checked. r²SCAN's anharmonic X–H stretches were on average 2.6% from 12 measured ones, some of them on free surfaces. That failed our check, as it did no better between like cases than predicting no change. Against 10 measured levels of dangling bonds at Si and SiC under SiO₂, HSE06 was 0.58 eV off on average (28% of the gap). That failed our check, as it did no better between like cases than predicting no change. On Si its +1/0 levels were on average 0.31 eV too low (28%), and its 0/−1 levels 0.13 eV too high (12%). On SiC those of a C adatom over a second-layer C, which may not be the measured centre, were 2.01 eV too high (62%). Against 46 measured levels of main-group defects in bulk crystals, placed in the middle of such stacks' channels, HSE06 gave a value for 43, and was 0.13 eV off on average (7% of the gap). That missed our marks, but beat predicting no change between like cases. Against 24 measured levels of transition metals placed likewise, HSE06 was 0.18 eV off on average (13% of the gap). That passed our check. Against 9 measured levels in insulators, which are less surely assigned, HSE06 gave a value for 7, and was 0.54 eV off on average (8% of the insulator's calculated gap), mostly too low. That missed our marks, but beat predicting no change between like cases. Against 36 measured valence offsets at insulators, HSE06 was 0.73 eV off on average (36% of their size), mostly too low. That missed our marks, but beat predicting no change between like cases. HSE06's isotropic hyperfine couplings were a median of 22% from 9 measured ones. That missed our marks, but beat predicting no change between like cases."], "members": [{"member": "Ge", "note": "In HSE06 these two charges are never the lowest together. With the passivant: In HSE06 these atoms have left their sites in the clean stack, by up to 2.4 Å: in charge +2 and +1, Ge271 and Zn59; in charge 0, Ge271. The energies and levels of such a charge include that rearrangement.", "HSE06": 3.73, "HISS": 4.48, "TASK": 2.86, "r²SCAN": 2.6}, {"member": "Ti", "HSE06": 3.07, "HISS": 3.24, "TASK": 2.53}], "agreement": {"margin": 0.05, "HISS against HSE06": {"on_each_member's_sign": {"agree": 2, "disagree": 0}, "on_each_pair's_order": {"agree": 1, "disagree": 0}, "mean_difference": 0.46, "mean_absolute_difference_as_percent_of_the_mean_size": 13.5, "mean_absolute_difference_in_changes_between_members_as_percent_of_their_mean_size": 87.9}, "TASK against HSE06": {"on_each_member's_sign": {"agree": 2, "disagree": 0}, "on_each_pair's_order": {"agree": 1, "disagree": 0}, "mean_difference": -0.705, "mean_absolute_difference_as_percent_of_the_mean_size": 20.7, "mean_absolute_difference_in_changes_between_members_as_percent_of_their_mean_size": 50.0}}}, {"quantity": "the level +2/0 with the passivant, in eV over the valence edge of amorphous InGa₃Zn₂O₈", "methods_and_checks": ["Plane-wave PAW DFT, with waves that fade out about a cutoff of 510 eV and end at 561, the one k-point (¼, ¼, ¼) and 0.01 eV of Gaussian smearing. The meta-GGA r²SCAN and the screened hybrid HSE06 each relaxed all the atoms, at a fixed lattice. The learned potential PET-MAD proposed the forms. Each defect is in its lowest held charge, and a group such as OH is whole unless a note says otherwise. A layer's band edges are calculated apart, in the same functional on a k-mesh, and lined up by the potential at its inner atoms. They are the bulk material's, and lack a thin layer's confinement, though a monolayer's are those of the lone sheet. A crystal's have r²SCAN's shift from spin–orbit coupling, which nothing else has, and a glass's lie in the tails of its bands. Against 10 measured activation energies of H₂'s reaction with dangling bonds and of the H's loss, with zero-point terms, HSE06 was 0.35 eV off on average (16% of their size). That missed our marks, but beat predicting no change between like cases. The others' mean misses were: HISS 0.36 eV (17%), r²SCAN 0.39 eV (18%). At the Si and Ge of a channel, its barriers counted from H₂ in the gas were on average 0.33 eV too low (21%), and its energies to free an H atom 0.48 eV too high (18%). Some of the measured barriers count from H₂ dissolved in the oxide, which could move that first error by 0.1 eV (6%) either way. Those are all in Si, SiGe, SiC or SiO₂, and no other material's, passivant's or step's energy was checked. r²SCAN's anharmonic X–H stretches were on average 2.6% from 12 measured ones, some of them on free surfaces. That failed our check, as it did no better between like cases than predicting no change. Against 10 measured levels of dangling bonds at Si and SiC under SiO₂, HSE06 was 0.58 eV off on average (28% of the gap). That failed our check, as it did no better between like cases than predicting no change. On Si its +1/0 levels were on average 0.31 eV too low (28%), and its 0/−1 levels 0.13 eV too high (12%). On SiC those of a C adatom over a second-layer C, which may not be the measured centre, were 2.01 eV too high (62%). Against 46 measured levels of main-group defects in bulk crystals, placed in the middle of such stacks' channels, HSE06 gave a value for 43, and was 0.13 eV off on average (7% of the gap). That missed our marks, but beat predicting no change between like cases. Against 24 measured levels of transition metals placed likewise, HSE06 was 0.18 eV off on average (13% of the gap). That passed our check. Against 9 measured levels in insulators, which are less surely assigned, HSE06 gave a value for 7, and was 0.54 eV off on average (8% of the insulator's calculated gap), mostly too low. That missed our marks, but beat predicting no change between like cases. Against 36 measured valence offsets at insulators, HSE06 was 0.73 eV off on average (36% of their size), mostly too low. That missed our marks, but beat predicting no change between like cases. HSE06's isotropic hyperfine couplings were a median of 22% from 9 measured ones. That missed our marks, but beat predicting no change between like cases."], "members": [{"member": "Ge", "note": "With the passivant: In HSE06 these atoms have left their sites in the clean stack, by up to 2.4 Å: in charge +2 and +1, Ge271 and Zn59; in charge 0, Ge271. The energies and levels of such a charge include that rearrangement.", "HSE06": 2.94, "HISS": 3.59, "TASK": 2.12, "r²SCAN": 1.94}, {"member": "Si", "note": "In HSE06's charge +2 the passivant isn't bonded to Si271, as it is in the rest. A level between the two sorts moves the passivant, which may have a barrier. With the passivant: In HSE06 these atoms have left their sites in the clean stack, by up to 1.7 Å: in charge 0, O266. The energies and levels of such a charge include that rearrangement. With the passivant: In charge +2 the atoms ended in different forms in HSE06 and r²SCAN, so part of their difference is one of structure.", "HSE06": 3.03, "HISS": 3.6, "TASK": 2.14, "r²SCAN": 2.07}], "agreement": {"margin": 0.05, "HISS against HSE06": {"on_each_member's_sign": {"agree": 2, "disagree": 0}, "on_each_pair's_order": {"agree": 0, "disagree": 0, "too_close_to_tell": 1}, "mean_difference": 0.61, "mean_absolute_difference_as_percent_of_the_mean_size": 20.4, "mean_absolute_difference_in_changes_between_members_as_percent_of_their_mean_size": 88.9}, "TASK against HSE06": {"on_each_member's_sign": {"agree": 2, "disagree": 0}, "on_each_pair's_order": {"agree": 0, "disagree": 0, "too_close_to_tell": 1}, "mean_difference": -0.855, "mean_absolute_difference_as_percent_of_the_mean_size": 28.6, "mean_absolute_difference_in_changes_between_members_as_percent_of_their_mean_size": 77.8}, "r²SCAN against HSE06": {"on_each_member's_sign": {"agree": 2, "disagree": 0}, "on_each_pair's_order": {"agree": 1, "disagree": 0}, "mean_difference": -0.98, "mean_absolute_difference_as_percent_of_the_mean_size": 32.8, "mean_absolute_difference_in_changes_between_members_as_percent_of_their_mean_size": 44.4}}}, {"quantity": "the level +1/0 with the passivant, in eV over the valence edge of amorphous InGa₃Zn₂O₈", "methods_and_checks": ["Plane-wave PAW DFT, with waves that fade out about a cutoff of 510 eV and end at 561, the one k-point (¼, ¼, ¼) and 0.01 eV of Gaussian smearing. The meta-GGA r²SCAN and the screened hybrid HSE06 each relaxed all the atoms, at a fixed lattice. The learned potential PET-MAD proposed the forms. Each defect is in its lowest held charge, and a group such as OH is whole unless a note says otherwise. A layer's band edges are calculated apart, in the same functional on a k-mesh, and lined up by the potential at its inner atoms. They are the bulk material's, and lack a thin layer's confinement, though a monolayer's are those of the lone sheet. A crystal's have r²SCAN's shift from spin–orbit coupling, which nothing else has, and a glass's lie in the tails of its bands. Against 10 measured activation energies of H₂'s reaction with dangling bonds and of the H's loss, with zero-point terms, HSE06 was 0.35 eV off on average (16% of their size). That missed our marks, but beat predicting no change between like cases. The others' mean misses were: HISS 0.36 eV (17%), r²SCAN 0.39 eV (18%). At the Si and Ge of a channel, its barriers counted from H₂ in the gas were on average 0.33 eV too low (21%), and its energies to free an H atom 0.48 eV too high (18%). Some of the measured barriers count from H₂ dissolved in the oxide, which could move that first error by 0.1 eV (6%) either way. Those are all in Si, SiGe, SiC or SiO₂, and no other material's, passivant's or step's energy was checked. r²SCAN's anharmonic X–H stretches were on average 2.6% from 12 measured ones, some of them on free surfaces. That failed our check, as it did no better between like cases than predicting no change. Against 10 measured levels of dangling bonds at Si and SiC under SiO₂, HSE06 was 0.58 eV off on average (28% of the gap). That failed our check, as it did no better between like cases than predicting no change. On Si its +1/0 levels were on average 0.31 eV too low (28%), and its 0/−1 levels 0.13 eV too high (12%). On SiC those of a C adatom over a second-layer C, which may not be the measured centre, were 2.01 eV too high (62%). Against 46 measured levels of main-group defects in bulk crystals, placed in the middle of such stacks' channels, HSE06 gave a value for 43, and was 0.13 eV off on average (7% of the gap). That missed our marks, but beat predicting no change between like cases. Against 24 measured levels of transition metals placed likewise, HSE06 was 0.18 eV off on average (13% of the gap). That passed our check. Against 9 measured levels in insulators, which are less surely assigned, HSE06 gave a value for 7, and was 0.54 eV off on average (8% of the insulator's calculated gap), mostly too low. That missed our marks, but beat predicting no change between like cases. Against 36 measured valence offsets at insulators, HSE06 was 0.73 eV off on average (36% of their size), mostly too low. That missed our marks, but beat predicting no change between like cases. HSE06's isotropic hyperfine couplings were a median of 22% from 9 measured ones. That missed our marks, but beat predicting no change between like cases."], "members": [{"member": "Ge", "note": "In HSE06 these two charges are never the lowest together. With the passivant: In HSE06 these atoms have left their sites in the clean stack, by up to 2.4 Å: in charge +2 and +1, Ge271 and Zn59; in charge 0, Ge271. The energies and levels of such a charge include that rearrangement.", "HSE06": 2.14, "HISS": 2.7, "TASK": 1.38, "r²SCAN": 1.28}, {"member": "Ti", "HSE06": 3.34, "HISS": 4.34, "TASK": 1.93}], "agreement": {"margin": 0.05, "HISS against HSE06": {"on_each_member's_sign": {"agree": 2, "disagree": 0}, "on_each_pair's_order": {"agree": 1, "disagree": 0}, "mean_difference": 0.78, "mean_absolute_difference_as_percent_of_the_mean_size": 28.5, "mean_absolute_difference_in_changes_between_members_as_percent_of_their_mean_size": 36.7}, "TASK against HSE06": {"on_each_member's_sign": {"agree": 2, "disagree": 0}, "on_each_pair's_order": {"agree": 1, "disagree": 0}, "mean_difference": -1.08, "mean_absolute_difference_as_percent_of_the_mean_size": 39.6, "mean_absolute_difference_in_changes_between_members_as_percent_of_their_mean_size": 54.2}}}]}